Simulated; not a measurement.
{"formula": "PtSbSe4", "space_group": "C2/m", "property": "one free layer's structure and bands, and the energy to peel it off the crystal", "method": {"name": "r²SCAN+rVV10", "program": "dft", "known_error": "In our tests its exfoliation energies lay within the wide scatter of measurements for three crystals and 35% under the one measurement for a fourth, and of gapless layers only graphene has been compared, whose work function it put 0.3 eV too low."}, "notes": ["The layer's values leave out spin–orbit coupling.", "The shortest contact between the crystal's layers is Se–Se.", "The layer was relaxed with about 14 Å of vacuum between its images, keeping its symmetry, and wasn't tested for distortions or unstable vibrations. Its cell is converged to about 0.3% by its stress, with any steps made between relaxations in fixed cells.", "The space group and the ground state are the bulk crystal's, as are the sizes of the errors in the later notes, though their warnings about the method hold for the layer too."], "structure": {"free_layer": {"layer_group_in_its_standard_setting": "p2/m11", "cell": {"a": 3.76, "b": 6.425, "gamma": 90.0}, "columns": ["element", "x", "y", "height_Å"], "atoms": [["Pt", 0.0, 0.0, 0.0], ["Sb", 0.5, 0.5, 0.0], ["Se", 0.0, 0.3069, -1.564], ["Se", 0.5, 0.8614, -1.442], ["Se", 0.5, 0.1386, 1.442], ["Se", 0.0, 0.6931, 1.564]], "relaxed_in": "r²SCAN+rVV10"}, "bulk_crystal": {"cell": {"a": 11.89, "b": 3.768, "c": 6.544, "beta": 101.05}, "sites": [["Pt", "2a", 0, 0, 0], ["Sb", "2d", 0, 0.5, 0.5], ["Se", "4i", 0.133, 0, 0.3494], ["Se", "4i", 0.3777, 0, 0.0955]], "relaxed_in": "r²SCAN+rVV10", "starting_structure": "a calculated one from the Alexandria database"}}, "values": {"exfoliation_energy_meV_per_Å2": 21.6, "exfoliation_energy_meV_per_atom": 89, "layer_band_gap_eV": 0.0, "layer_states_at_fermi_level_per_eV_per_atom": 0.44, "layer_work_function_eV": 4.86, "layer_magnetic_order": "none", "layer_thickness_between_outermost_nuclei_Å": 3.13, "layer_strain_when_freed_percent": {"least": -1.8, "greatest": -0.2}, "layer_spacing_in_the_crystal_Å": 5.83, "shortest_contact_between_layers_Å": 3.59}, "ground_state": {"method": "r²SCAN+rVV10", "program": "dft", "energy_above_hull_meV_per_atom": 47, "magnetic_order": "none"}, "run_times": {"this_property": ["r²SCAN+rVV10 single point, 11 runs (6 atoms): from 12 s (135 k-points, spin-polarised, cell with vacuum) to 32 s (1,620 k-points) on 16 vCPUs (AMD EPYC), summing to 4.6 min.", "r²SCAN+rVV10 single point, 2 runs (6 atoms, 135 k-points, cell with vacuum): 20 to 22 s each on 4 vCPUs (AMD EPYC).", "r²SCAN+rVV10 relaxation in a fixed cell, 5 runs (6 atoms, 135 k-points, cell with vacuum): from 11 s to 13 s (both of those: 4 steps) on 16 vCPUs (AMD EPYC), summing to 61 s.", "r²SCAN+rVV10 single point with band energies (6 atoms, 135 k-points, bands at 176 k-points, cell with vacuum): 19 s on 16 vCPUs (AMD EPYC).", "Together these used 97 vCPU-minutes."]}}